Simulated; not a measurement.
{"formula": "Na2MgGeO4", "space_group": "Pc", "property": "Seebeck coefficient against doping and temperature", "of": {"carriers": "electrons"}, "method": {"name": "Boltzmann equation at a constant relaxation time, on HSE06's bands with spin–orbit coupling, as our own script fitted them to its levels and r²SCAN's", "program": "The DFT code and BoltzTraP2 26.3.1", "known_error": "In our only tests with gaps over 1 eV in r²SCAN, on three oxides and TiCoSb, whose gaps reach 2.2 eV, it fell short of all 14 measured coefficients, typically by a third."}, "notes": ["BoltzTraP2 interpolated the bands from 189 k-points that symmetry leaves distinct, and misses further points near the edges by about 1 meV.", "Each mass is that of one parabolic band with as many electrons and the same conductivity or Seebeck coefficient.", "The values without an axis are for grains of all orientations side by side. In so low a symmetry the axes are the conductivity's principal ones, which are found anew at each doping and temperature.", "While one sign of carrier conducts, the coefficient depends on how the relaxation time changes with energy, and not on its length. The second set of values has scattering in proportion to the density of states, which in doped crystals missed measurements by more, nearly always falling short, and sometimes had the wrong sign.", "The highest power factor is sought among the dopings of 10¹⁷ to 10²¹ per cm³ that give the coefficient the carriers' own sign, and leave the Fermi level within 0.5 eV of the gap.", "Doping only moves the Fermi level in the static crystal's bands, which is crude at 10²¹ per cm³. Phonon drag and polarons are left out, and whether the crystal can be so doped or so heated isn't calculated.", "The remaining notes are on the crystal's structure and ground state.", "The gap in r²SCAN is typically 20 to 30% too narrow, by our tests."], "caution": "Some of these results are doubtful; see the notes after them.", "structure": {"cell": {"a": 5.33, "b": 5.625, "c": 8.89, "beta": 126.78}, "sites": [["Na", "2a", 0, 0.1731, 0], ["Na", "2a", 0.2534, 0.3204, 0.7554], ["Mg", "2a", 0.7367, 0.3165, 0.2499], ["Ge", "2a", 0.4853, 0.1833, 0.5027], ["O", "2a", 0.1305, 0.2072, 0.4749], ["O", "2a", 0.4243, 0.2938, 0.2982], ["O", "2a", 0.5942, 0.1187, 0.031], ["O", "2a", 0.7715, 0.3477, 0.704]], "relaxed_in": "r²SCAN", "starting_structure": "a calculated one from the Materials Cloud three-dimensional crystals database, as copied in the data set Massive Atomic Diversity"}, "values": {"net_doping_per_cm3": [1e+18, 1e+19, 1e+20, 1e+21], "seebeck_coefficient_microvolt_per_K": {"300 K": [-380, -192, -58, null], "600 K": [-470, -276, -108, null], "900 K": [-524, -327, -147, null]}, "seebeck_coefficient_with_scattering_by_density_of_states_microvolt_per_K": {"300 K": [-332, -151, -37, null], "600 K": [-422, -230, -74, null], "900 K": [-474, -279, -107, null]}, "seebeck_coefficient_by_axis_microvolt_per_K": {"best conducting": {"300 K": [-380, -192, -58, null], "600 K": [-470, -276, -108, null], "900 K": [-524, -327, -147, null]}, "second": {"300 K": [-380, -192, -58, null], "600 K": [-470, -276, -108, null], "900 K": [-524, -327, -147, null]}, "third": {"300 K": [-381, -192, -58, null], "600 K": [-470, -276, -108, null], "900 K": [-524, -327, -147, null]}}, "conductivity_over_relaxation_time_1e18_per_ohm_m_s": {"300 K": [0.067, 0.67, 6.4, null], "600 K": [0.065, 0.65, 6.3, null], "900 K": [0.064, 0.64, 6.2, null]}, "conductivity_over_relaxation_time_by_axis_1e18_per_ohm_m_s": {"best conducting": {"300 K": [0.068, 0.68, 6.5, null], "600 K": [0.067, 0.67, 6.4, null], "900 K": [0.065, 0.65, 6.3, null]}, "second": {"300 K": [0.066, 0.66, 6.3, null], "600 K": [0.065, 0.65, 6.3, null], "900 K": [0.063, 0.63, 6.2, null]}, "third": {"300 K": [0.066, 0.66, 6.3, null], "600 K": [0.065, 0.64, 6.2, null], "900 K": [0.063, 0.63, 6.1, null]}}, "fermi_level_above_the_conduction_band_bottom_eV": {"300 K": [-0.05, 0.02, 0.18, null], "600 K": [-0.15, -0.02, 0.17, null], "900 K": [-0.28, -0.09, 0.15, null]}, "conductivity_mass_in_electron_masses": {"300 K": [0.42, 0.42, 0.44, null], "600 K": [0.43, 0.43, 0.45, null], "900 K": [0.44, 0.44, 0.45, null]}, "seebeck_mass_in_electron_masses": {"300 K": [0.41, 0.42, 0.42, null], "600 K": [0.42, 0.42, 0.42, null], "900 K": [0.42, 0.42, 0.43, null]}, "highest_power_factor_over_relaxation_time_1e10_W_per_m_K2_s": {"300 K": 2.7, "600 K": 7.5, "900 K": 14}, "doping_at_that_power_factor_per_cm3": {"300 K": 2e+19, "600 K": 7e+19, "900 K": 1e+20}, "seebeck_coefficient_at_that_power_factor_microvolt_per_K": {"300 K": -130, "600 K": -131, "900 K": -134}, "gap_of_these_bands_eV": 5.16}, "ground_state": {"method": "r²SCAN", "program": "dft", "energy_above_hull_meV_per_atom": 0, "magnetic_order": "none"}, "notes_on_the_results": {"notes": ["The bands are r²SCAN's, corrected by a fit to HSE06's own levels at 41 k-points. Near the edges the fit misses a point that is left out of it by about 3 meV, on average.", "The bands have a gap of 5.16 eV, against a gap of 4.05 eV in r²SCAN with spin–orbit coupling.", "Within 0.3 eV of their bottom, the conduction bands have minima at Γ (one valley).", "A null Seebeck coefficient at one doping is where the Fermi level would lie over 0.5 eV beyond the gap, which wasn't calculated."]}, "run_times": {"this_property": ["r²SCAN+SOC single point with band energies, 5 runs (16 atoms, 48 k-points): from 15 s (bands at 11 k-points) to 35 s (bands at 46 k-points) on 16 vCPUs (AMD EPYC), summing to 2.2 min.", "Gaussian-process model of a hybrid's correction to the bands, 3 runs: 1 to 3 s each on 4 vCPUs (Intel Xeon), summing to 6 s.", "HSE06+SOC single point with band energies, 2 runs (16 atoms, 24 k-points, light settings): 3.0 min (bands at 12 k-points) and 3.2 min (bands at 18 k-points) on 16 vCPUs (AMD EPYC).", "BoltzTraP2, band interpolation and Boltzmann transport (16 atoms, 28 bands, 189 irreducible k-points): 14 s on 4 vCPUs (Intel Xeon).", "BoltzTraP2, band interpolation and search for valleys (16 atoms, 28 bands, 189 irreducible k-points): 4 s on 4 vCPUs (Intel Xeon).", "Together these used 2.3 vCPU-hours."]}}